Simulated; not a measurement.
{"material": "amorphous Ti₆₅Ga₁₃La₁₂Hf₁₀ oxide", "nominal_atomic_percent": {"Ga": 4.52, "Hf": 3.48, "La": 4.17, "O": 65.22, "Ti": 22.61}, "how_its_cells_were_made": "The learned potential PET-MAD-S 1.6 cooled 6 melts of about 102 atoms (starting temperature 3000 to 3400 K) at 66 to 74 K/ps, with its pressure corrected to DFT's, to 45% of their starting temperature, and then to 300 K in a few ps. VASP, in r²SCAN+rVV10 without spin, then relaxed each glass's atoms and volume at 0 K. Springs kept the hot anions from pairing. So fast a quench leaves more disorder than a real glass has, and the composition may really crystallise or unmix.", "cell": "Number 4 of 6. One cell's values scatter about the glass's.", "atoms_in_the_cell": {"Ga": 6, "Hf": 3, "La": 4, "O": 67, "Ti": 23}, "structure": {"method": "A learned potential's quench, last relaxed in r²SCAN+rVV10 by our DFT code.", "cubic_cell_side_angstrom": 10.696, "positions_angstrom": {"Ga": [[6.55, 3.59, 3.03], [7.4, 0.79, 1.71], [1.05, 6.09, 6.39], [3.53, 3.74, 1.48], [1.93, 2.16, 3.67], [5.92, 8.31, 4.15]], "Hf": [[0.38, 10.63, 9.2], [8.57, 7.33, 6.17], [10.1, 4.56, 4.04]], "La": [[1.97, 7.16, 0.51], [8.35, 8.27, 10.08], [10.51, 9.9, 1.95], [2.95, 4.01, 9.07]], "O": [[4.47, 7.58, 1.02], [8.27, 4.34, 9.54], [7.25, 5.31, 2.2], [1.35, 5.74, 9.41], [1.94, 1.93, 8.11], [5.89, 8.96, 9.87], [1.8, 1.9, 5.54], [2.83, 8.36, 9.5], [8.72, 5.95, 4.74], [4.15, 7.6, 4.67], [6.75, 10.18, 7.45], [4.01, 5.2, 5.57], [10.22, 1.36, 10.6], [2.58, 7.04, 6.88], [7.98, 1.96, 8.29], [5.29, 1.04, 9.17], [7.29, 9.76, 1.15], [6.44, 7.29, 5.69], [5.15, 5.6, 7.71], [2.04, 0.23, 10.3], [10.32, 1.0, 7.42], [3.71, 5.3, 0.47], [2.28, 6.99, 2.99], [7.11, 4.14, 6.99], [2.24, 9.42, 1.93], [8.27, 3.4, 3.85], [1.52, 3.7, 0.63], [10.39, 3.33, 8.8], [9.05, 9.43, 6.4], [9.28, 3.46, 0.9], [3.51, 10.49, 7.67], [9.11, 7.91, 1.7], [9.7, 6.21, 10.39], [5.48, 3.73, 1.49], [4.67, 5.61, 3.01], [0.29, 3.02, 3.14], [8.99, 10.24, 9.06], [4.62, 9.47, 3.11], [0.03, 7.63, 5.54], [0.07, 9.06, 10.46], [5.99, 3.43, 4.84], [7.67, 6.8, 8.07], [6.24, 1.63, 2.87], [1.19, 5.3, 4.7], [4.66, 8.39, 7.49], [3.44, 1.2, 3.04], [2.09, 9.4, 4.95], [8.41, 8.38, 4.24], [6.57, 10.07, 4.41], [5.55, 3.78, 9.45], [4.7, 0.01, 0.9], [2.86, 3.81, 3.2], [1.27, 1.19, 1.97], [7.33, 1.88, 0.23], [10.07, 6.19, 7.38], [8.75, 0.52, 2.89], [4.2, 2.88, 7.19], [6.82, 6.1, 10.56], [9.69, 5.55, 2.33], [8.11, 1.19, 5.68], [3.66, 2.29, 0.31], [9.79, 3.45, 5.89], [6.49, 7.59, 2.51], [10.39, 10.28, 4.37], [4.49, 0.93, 5.44], [1.0, 9.43, 7.61], [1.36, 4.36, 7.21]], "Ti": [[6.79, 5.34, 8.76], [8.56, 5.14, 0.74], [5.4, 5.98, 1.38], [0.55, 2.66, 7.09], [2.93, 8.66, 3.54], [5.53, 9.12, 1.04], [3.23, 1.36, 6.73], [8.44, 10.35, 4.54], [8.0, 3.03, 5.65], [8.3, 6.98, 2.98], [5.3, 4.08, 6.38], [5.52, 2.31, 10.42], [4.66, 6.96, 6.41], [5.02, 0.56, 3.8], [0.28, 2.66, 1.23], [3.11, 5.55, 3.96], [2.91, 0.49, 1.1], [10.4, 5.23, 8.92], [8.83, 2.51, 9.75], [5.33, 10.03, 8.48], [8.42, 0.31, 7.52], [2.75, 8.67, 7.83], [0.38, 9.35, 5.78]]}}, "density": {"method": "The volume that VASP's r²SCAN+rVV10 gave after the learned potential's quench.", "known_error": "It was 4% from the measured density (root mean square) in 45 oxide glasses and dense films.", "g_per_cm3": 5.0}, "thermal_conductivity": {"method": "Calculated by the harmonic theory of Allen and Feldman, in r²SCAN+rVV10 without spin, by our plane-wave PAW DFT code. That relaxed the cell's atoms again at its volume, to 0.003 eV/Å, and found its force constants by perturbation theory, at 500 eV and Γ. They were interpolated to 4×4×4 wavevectors, with the long-ranged forces of the Born charges. A mode's diffusivity sums its couplings to the others by the heat flux, and we gave that sum's delta function a Gaussian's standard deviation of 1.1 meV, which is four spacings of the lower half of the modes. The modes have Bose–Einstein statistics, and the structure is frozen at every temperature. Anharmonicity, the long free paths of sound waves, any electrons' heat and a film's interfaces are left out.", "known_error": "It usually reads low, and it failed its check on films. For about 55 bulk oxide glasses at room temperature, it gave a median 0.8 of the measured value, and 0.65 to 1.1 for eight in ten. About a quarter of those were measured as diffusivities, which we multiplied by our own heat capacities. For 19 oxide and nitride films the median was 0.8 too, but that range was 0.5 to 1.6, and it predicted the changes between one laboratory's films no better than assuming none. In–Zn and In–Ga–Zn oxides read 0.45 to 0.75, and no oxide of Hf or Zr could be checked. Other temperatures are nearly unchecked, and the cold values can be much lower still, as Si₃N₄'s was at 100 K.", "at_300_k_w_per_m_k": 1.04, "along_x_y_and_z_at_300_k_w_per_m_k": [1.02, 1.06, 1.03], "by_temperature_w_per_m_k": {"100 K": 0.47, "150 K": 0.686, "200 K": 0.844, "250 K": 0.957, "300 K": 1.04, "400 K": 1.14, "500 K": 1.2, "600 K": 1.23}}, "dielectric_response": {"method": "Perturbation theory in r²SCAN+rVV10 by our DFT code, on a shifted 2×2×2 mesh, with the ions' part from the harmonic modes at Γ. One soft mode can dominate that part in a cell.", "known_error": "These weren't themselves checked against measurements. In 356 oxide cells both constants were a median 2% above those of a method in VASP, whose static constant erred by about 25% against measured oxides. That one was 1.6 to 1.8 times too high for five of nine films with much La or Zr, and only 0.4 to 0.6 of the four highest measured constants, those of Nb₂O₅, SrTa₂O₆, LaLuO₃ and a bismuth borate.", "electronic_dielectric_constant": 4.98, "static_dielectric_constant": 27.5, "mean_born_charges_e": {"Ga": 3.3, "Hf": 5.49, "La": 4.48, "O": -2.55, "Ti": 5.07}}, "run_times": ["r²SCAN+rVV10 relaxation, perturbation theory with a field and Allen–Feldman sums in our DFT code (103 atoms): 675 s on 16 vCPUs (AMD EPYC)."]}